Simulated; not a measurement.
{"kind": "a ferroelectric domain wall in a random alloy", "material": "Al₀.₁₆₇Ga₀.₈₃₃N", "phase": "wurtzite (P6₃mc), whose non-polar parent has flat hexagonal layers. That phase is assumed, and needn't be the stable one, nor switch in practice", "condition": "on its own relaxed lattice", "wall": "180° wall on (11-20), the armchair inversion boundary", "method": "Plane-wave PAW DFT at 0 K, with no applied field and no zero-point energy, in our DFT code, whose builds are named with the runs below. The main method is r²SCAN+rVV10, on whose forces the structures were relaxed. The periodic cell has 240 sites and two walls, and is 24 Å long. It holds one random arrangement (number 1), with the guests spread evenly over the planes, and its lattice is the single domain's, relaxed in the host's shape. The wall's energy is the mean of four walls, from two cells in which the domains have changed places, so that the alloy's local preference for either domain cancels. One wall was then put at four places, 1.6 Å apart, which climbing elastic bands join, with the wall held flat, so that all the rows of atoms in one plane reverse together. A wall that moves row by row meets lower barriers. The learned potential PET-MAD proposed starts and steps. It relaxed 6 shaken copies of each single domain, 11 of each place of the wall and several starting paths for each band, and DFT tried the lowest. A copy of a single domain in which a row had reversed wasn't counted, though in a rich alloy one can be lower. The values in r²SCAN, PBEsol, LDA and HSE06 are single points on the main method's structures, stretched as each one's lattice of the pure host is, which tend to agree better than separate relaxations would. In a rich alloy the pure host's stretch leaves the other methods under stress. VASP 6.6.1 repeated the main method's points, with its own PAW potentials at 600 eV, and a roughly converged run put another spin state of one structure 3.5 eV higher. Our DFT code's energies are on a shifted 2×2×1 k-mesh, at a cutoff of 540 eV (510 in HSE06). Its search for lower electronic states was on for each of those points, which were closed shells, without spin.", "numerical_checks": "One arrangement in a small cell is only a sample. Along one series of AlScN the wall's energy strayed from a smooth trend by up to about 20%. Barriers hold only for the cell that is named, since in AlN eight lone defects' effects on one changed by 100% of their mean size, on average, in a cell of twice the area.", "series": ["The 180° wall on (11-20), the armchair inversion boundary, in AlN alloyed with Ga, in arrangement 1, changing the share of its Al that is replaced", "The 180° wall on (11-20), the armchair inversion boundary, in AlN with about 83% of its Al replaced, in arrangement 1, changing the guests"], "lab_check": "No measured barrier or binding energy was found, nor any directly measured wall energy, so those are unchecked. The main method met five of six marks on walls' structure and gap, which were set beforehand. At GaN's (10-10) wall one domain's Ga layers lie 7.5 pm along c from the other's N layers, against a measured 8 ± 1 (7% less), and the wall expands by 4.7 pm, against 0 ± 4, which is the miss (1.7% of the planes' spacing; Labat et al., doi:10.1021/acsnano.5b03857). That plane is lower than (11-20), as is seen. The gap there is unchanged within 0.4%, where luminescence suggests a fall of 0.55% (arXiv:1607.04036). That met its mark only barely, so small changes of a gap shouldn't be trusted. In GaN with 31% Sc, the steps between facing columns are 2% larger for the metals, and 15% smaller for N, than those imaged in a film that its authors modelled at that share (arXiv:2312.08645).", "wall_energy_mJ_per_m2": {"r²SCAN+rVV10": 383, "r²SCAN": 364, "PBEsol": 360, "LDA": 385, "HSE06": 358, "r²SCAN+rVV10 in VASP": 388}, "mean_barrier_of_the_three_steps_in_both_directions_mJ_per_m2": {"r²SCAN+rVV10": 334, "r²SCAN": 334, "PBEsol": 313, "LDA": 330, "HSE06": 336, "r²SCAN+rVV10 in VASP": 338}, "agreement": "The methods agree on the sign of the wall's energy, and span 7% of the largest value. The methods agree on the sign of the mean barrier to one step of the wall, and span 7% of the largest value.", "frame": "The wall lies in the xy plane, with the domain A above it and B below, and a step moves it upwards, so that B grows. From the non-polar parent, A's cations are shifted against its anions towards +x, and B's towards −x, and at a 90° wall both towards +z as well. A row is a line of atoms along x.", "steps": [{"band": 1, "cations_in_the_rows_that_reverse": {"Ga": 6, "Al": 2}, "barrier_upwards_and_downwards_eV": {"r²SCAN+rVV10": [2.538, 2.535], "r²SCAN": [2.545, 2.542], "PBEsol": [2.378, 2.375], "LDA": [2.458, 2.455], "HSE06": [2.541, 2.537], "r²SCAN+rVV10 in VASP": [2.581, 2.582]}}, {"band": 2, "cations_in_the_rows_that_reverse": {"Ga": 7, "Al": 1}, "barrier_upwards_and_downwards_eV": {"r²SCAN+rVV10": [2.268, 2.236], "r²SCAN": [2.273, 2.241], "PBEsol": [2.14, 2.113], "LDA": [2.231, 2.199], "HSE06": [2.289, 2.255], "r²SCAN+rVV10 in VASP": [2.288, 2.251]}}, {"band": 3, "cations_in_the_rows_that_reverse": {"Ga": 7, "Al": 1}, "barrier_upwards_and_downwards_eV": {"r²SCAN+rVV10": [2.255, 2.272], "r²SCAN": [2.259, 2.277], "PBEsol": [2.13, 2.143], "LDA": [2.215, 2.227], "HSE06": [2.267, 2.287], "r²SCAN+rVV10 in VASP": [2.276, 2.297]}}], "in_r²SCAN+rVV10": {"lattice_Å": {"a": 3.164, "c": 5.145}, "shift_between_the_domains_as_a_share_of_the_pure_host's": 1.074, "wall's_area_in_the_cell_Å2": 112.8, "pure_host's_wall_energy_mJ_per_m2": 299, "bonds_and_charges": {"about": "An ion's neighbours are the counter-ions within 1.27 times the mean of its three shortest bonds.", "in_a_single_domain": {"Al": {"ions_by_number_of_neighbours": {"4": 20}, "shortest_mean_longest_bond_Å": [1.884, 1.893, 1.907], "least_and_most_Bader_charge": [2.5, 2.5]}, "N": {"least_and_most_Bader_charge": [-2.08, -1.67]}, "Ga": {"ions_by_number_of_neighbours": {"4": 100}, "shortest_mean_longest_bond_Å": [1.934, 1.943, 1.964], "least_and_most_Bader_charge": [1.66, 1.67]}}, "within_2.9_Å_of_the_walls": {"Al": {"ions_by_number_of_neighbours": {"4": 11}, "shortest_mean_longest_bond_Å": [1.856, 1.886, 1.913], "least_and_most_Bader_charge": [2.5, 2.5]}, "N": {"least_and_most_Bader_charge": [-2.1, -1.67]}, "Ga": {"ions_by_number_of_neighbours": {"4": 53}, "shortest_mean_longest_bond_Å": [1.898, 1.937, 1.993], "least_and_most_Bader_charge": [1.66, 1.68]}}}}, "gap_on_the_k-mesh,_which_misses_Γ,_in_a_single_domain_and_with_the_walls_eV": {"r²SCAN+rVV10": [3.47, 3.51], "HSE06": [4.34, 4.38]}, "structure_in_r²SCAN+rVV10": {"about": "The atoms within 2.9 Å of the plane where the domains were joined, in Å.", "cell": [[10.29, 0.0, 0.0], [0.0, 10.959, 0.0], [-0.002, 2.741, 23.832]], "atoms": ["Ga -0.296 4.477 -2.391", "Ga 2.283 6.292 -2.399", "N 0.338 6.302 -2.405", "N 2.908 4.457 -2.362", "Ga -0.307 9.960 -2.401", "Ga 2.289 0.829 -2.382", "N 0.350 0.815 -2.392", "N 2.937 9.967 -2.406", "Ga 4.852 4.477 -2.390", "Ga 7.432 6.298 -2.391", "N 5.493 6.300 -2.411", "N 8.056 4.462 -2.356", "Ga 4.879 9.967 -2.418", "Al 7.440 0.823 -2.381", "N 5.550 0.823 -2.395", "N 8.031 9.981 -2.441", "Ga -0.266 1.767 -0.839", "Al 2.290 3.544 -0.841", "N 0.388 3.553 -0.854", "N 2.908 1.794 -0.831", "Ga -0.271 7.236 -0.836", "Ga 2.308 9.024 -0.850", "N 0.325 9.042 -0.838", "N 2.907 7.221 -0.840", "Ga 4.889 1.767 -0.847", "Al 7.449 3.538 -0.835", "N 5.547 3.555 -0.851", "N 8.038 1.766 -0.866", "Ga 4.881 7.243 -0.852", "Ga 7.460 9.019 -0.856", "N 5.487 9.041 -0.849", "N 8.039 7.203 -0.803", "Ga 0.405 9.996 0.851", "Ga 2.971 0.819 0.855", "N -0.179 0.854 0.875", "N 2.379 9.970 0.840", "Ga 0.422 4.488 0.848", "Ga 2.993 6.266 0.848", "N -0.227 6.278 0.855", "N 2.403 4.456 0.806", "Ga 5.557 9.985 0.844", "Ga 8.129 0.817 0.840", "N 4.943 0.824 0.849", "N 7.534 9.970 0.838", "Ga 5.590 4.500 0.841", "Al 8.155 6.266 0.835", "N 4.964 6.294 0.836", "N 7.582 4.494 0.795", "Ga 0.438 7.217 2.395", "Ga 3.011 9.049 2.404", "N -0.197 9.041 2.408", "N 2.376 7.221 2.401", "Al 0.443 1.736 2.404", "Ga 3.007 3.548 2.392", "N -0.173 3.512 2.402", "N 2.340 1.719 2.452", "Ga 5.602 7.219 2.392", "Ga 8.154 9.033 2.400", "N 4.953 9.042 2.410", "N 7.544 7.191 2.358", "Ga 5.573 1.737 2.415", "Ga 8.171 3.563 2.382", "N 4.948 3.563 2.395", "N 7.508 1.743 2.408"]}, "run_times": ["r²SCAN+rVV10 relaxation of the unit cell in our DFT code, with starts or steps proposed by the learned potential PET-MAD, and its Berry phases (4 atoms): 26 s on 8 vCPUs (AMD EPYC).", "r²SCAN+rVV10 relaxations and elastic bands of a clean wall in our DFT code, with starts or steps proposed by the learned potential PET-MAD (60 atoms): 322 s on 8 vCPUs (AMD EPYC).", "r²SCAN+rVV10 single points in our DFT code, with a search for lower electronic states (60 atoms): 61 s on 8 vCPUs (AMD EPYC).", "r²SCAN+rVV10 relaxations of the alloy's two single domains, in our DFT code, with starts or steps proposed by the learned potential PET-MAD (240 atoms): 530 s on 16 vCPUs (AMD EPYC).", "r²SCAN+rVV10 relaxations of the alloy with the wall at one place, in our DFT code, with starts or steps proposed by the learned potential PET-MAD, 5 runs (240 atoms): 318 to 454 s each on 16 vCPUs (AMD EPYC, Intel Xeon).", "r²SCAN+rVV10 elastic bands of one step of the wall, in our DFT code, with starts or steps proposed by the learned potential PET-MAD, 3 runs (240 atoms): 1,406 to 1,822 s each on 16 vCPUs (AMD EPYC).", "r²SCAN+rVV10 single points in our DFT code, with a search for lower electronic states (240 atoms): 793 s on 16 vCPUs (AMD EPYC).", "r²SCAN relaxation of the unit cell in our DFT code, with starts or steps proposed by the learned potential PET-MAD, and its Berry phases (4 atoms): 22 s on 8 vCPUs (AMD EPYC).", "r²SCAN single points in our DFT code, with a search for lower electronic states (240 atoms): 920 s on 16 vCPUs (AMD EPYC).", "PBEsol relaxation of the unit cell in our DFT code, with starts or steps proposed by the learned potential PET-MAD, and its Berry phases (4 atoms): 20 s on 8 vCPUs (AMD EPYC).", "PBEsol single points in our DFT code, with a search for lower electronic states (240 atoms): 692 s on 16 vCPUs (AMD EPYC).", "LDA relaxation of the unit cell in our DFT code, with starts or steps proposed by the learned potential PET-MAD, and its Berry phases (4 atoms): 17 s on 8 vCPUs (AMD EPYC).", "LDA single points in our DFT code, with a search for lower electronic states (240 atoms): 464 s on 16 vCPUs (AMD EPYC).", "HSE06 relaxation of the unit cell in our DFT code, with starts or steps proposed by the learned potential PET-MAD (4 atoms): 19 s on 8 vCPUs (AMD EPYC).", "HSE06 single points in our DFT code, with a search for lower electronic states (240 atoms): 260 s on one H200."]}